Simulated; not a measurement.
{"formula": "Ba3Sb2P", "space_group": "P-62m", "property": "electronic permittivity and Born charges", "method": {"name": "HSE06 perturbation theory, with the ions held, on the structure from r²SCAN+rVV10", "program": "dft", "known_error": "In our tests of HSE06 on 19 crystals without moments, the electronic permittivity was typically 2% from the measured one, and at worst 35% too low."}, "notes": ["The structure's stability wasn't tested in HSE06.", "The values leave out spin–orbit coupling.", "The remaining notes are on the crystal's structure and ground state.", "Without spin–orbit coupling, a narrow gap in r²SCAN+rVV10 of a compound of Sb, Te, Hg or Tl can be too wide as well as too narrow.", "With spin–orbit coupling a gap in r²SCAN+rVV10 is usually too narrow, so it needn't be nearer the real one than the gap without."], "caution": "Some of these results are doubtful; see the notes after them.", "values": {"electronic_permittivity": null, "refractive_index": null, "principal_refractive_indices": null, "birefringence": null, "reflectance_below_the_gap": null, "electronic_polarisability_Å3_per_formula_unit": null, "electronic_permittivity_tensor": null, "born_charges_e": null}, "structure": {"cell": {"a": 8.974, "c": 6.753}, "sites": [["Ba", "3f", 0.2897, 0, 0], ["Ba", "3g", 0.6623, 0, 0.5], ["Sb", "4h", "1/3", "2/3", 0.2134], ["P", "2e", 0, 0, 0.3303]], "relaxed_in": "r²SCAN+rVV10", "starting_structure": "a calculated one from the Open Quantum Materials Database"}, "ground_state": {"method": "r²SCAN+rVV10", "program": "dft", "energy_above_hull_meV_per_atom": 28, "magnetic_order": "none"}, "notes_on_the_results": {"notes": ["Those differ slightly, which adds to the error of any difference between the runs, and can by itself fail a check.", "The numbers that follow are only as calculated, and are too unsure to count as results. The response to a field didn't converge with the k-points of our usual mesh, and no finer one was run.", "Electronic permittivity ε∞, with the ions held: 6.38 in the plane of a and b and 10.09 along c, with a mean of 7.62. Well below the gap and above the vibrations, the mean gives a refractive index of 2.760, and the birefringence is 0.649, with the higher index for a field along c.", "Born charges in e, as means over directions: Ba1 +2.16, Ba2 +2.30, Sb −2.16, P −2.37.", "Where the gap without exact exchange is narrow or closed, as it is here, HSE06's electronic permittivity can be far off."]}, "run_times": {"this_property": ["HSE06 single point (12 atoms, 36 k-points): 35 s on 16 vCPUs (AMD EPYC).", "HSE06 DFPT permittivity and Born charges with their ground state (12 atoms, 36 k-points): 23 min on 32 vCPUs (AMD EPYC).", "r²SCAN DFPT permittivity and Born charges with their ground state (12 atoms, 36 k-points): 88 s on 16 vCPUs (AMD EPYC).", "r²SCAN DFPT permittivity and Born charges with their ground state (12 atoms, 80 k-points, 441-point k-mesh for the density and further k-points of its own for the field's response): 3.0 min on 16 vCPUs (AMD EPYC).", "Together these used 13 vCPU-hours."]}}